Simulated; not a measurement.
{"material": "amorphous La₂O₃", "defect": "N in place of O", "method": "These results are calculated by density functional theory, in the hybrid HSE06 unless a key names another functional. The film is modelled by 6 periodic cells, with no surface, which were chosen from 9 for a low energy and a wide gap. First the learned potential PET-MAD-S 1.6 quenched them from the melt at about 400 K/ps, with springs to keep hot anions from pairing. r²SCAN then aged each by keeping whichever of over 100 local disturbances lowered it, and r²SCAN+rVV10 relaxed it to zero stress. Plain r²SCAN then relaxed its atoms once more. Each site is a random O atom of a cell. The film only relaxes about the defect, and isn't melted or annealed with it, so an impurity that was there during growth may be bonded otherwise. Our plane-wave PAW DFT code relaxed each charge at fixed volume and spin, first in r²SCAN (500 eV) from distorted starts and from the neighbouring charges' structures, and then in HSE06 (450 eV) from the best of those, at Γ. Spin–orbit coupling and zero-point motion are left out. Charged cells have Kumagai and Oba's correction, and vertical levels that of Gake et al., both in our own code, with the film's dielectric constants from perturbation theory in r²SCAN, at Γ in one to three of its cells.", "known_error": "In our tests, mostly on vacancies, H and main-group guests in oxides and nitrides, a site's thermodynamic level in HSE06 moved by 0.05 eV in VASP at the same structures (root mean square), by 0.2 in a cell four times as large, and by 0.2 with 60% more starts, which moved a mean of six sites by 0.1. Most hardly moved, and a few by 1 eV or more. Those starts moved HSE06's vertical levels by 0.4 eV, and formation energies in both HSE06 and r²SCAN by 0.2, apart from two sites in Si₃N₄. Where we compared them, HSE06's gaps of such cells lay from about 1.5 eV under measured ones (SiO₂ and AlN) to about 1 over (Nb₂O₅), so whether a level near an edge is in a real film's gap isn't settled.", "check_against_measurements": "In HSE06, eleven vertical levels in amorphous oxides were 0.9 eV from measured absorption, photoemission and detrapping energies (root mean square), which misses our bar of 0.6, though an absorption also has the attraction that these leave out. The error in a change was 1.2 eV, against 2.1 for predicting none. HSE06's thermodynamic levels in two silicate glasses failed against redox potentials in melts: under 80% of pairs were in order, and changes were worse than predicting none. A melt compensates each charge and these cells don't, and the errors follow the defect's charge, by about 1 eV for each unit.", "definitions": "A level is the Fermi level at which two relaxed charges are equal in energy, whatever barrier lies between them. A vertical level keeps the atoms of its first charge, and has no attraction between electron and hole. Each method's edges are its own highest filled and lowest empty levels of the same cell with nothing added. They can be tail states, and they and the film's own traps can lie on the miscoordinated atoms that a fast quench leaves. U is the level at which a charge gains an electron less that at which it loses one. It is given only at sites where every carrier is on or beside the defect, so its mean needn't be the difference of the mean levels. A carrier counts as spread if under about half of it lies in a sphere of 15 atoms' volume. So small a cell can't hold a shallow, hydrogen-like state. A state with no unpaired electron is spin-restricted. Each method has its own state of each charge, which is the lowest that it found, except that one with a spread carrier has to be 0.7 eV lower to count, and one with a carrier trapped elsewhere 0.5 eV. Charges that weren't tried can be lower, as the film itself can trap further carriers. A bond is any contact within 0.45 Å of the covalent radii's sum that no third atom bridges at over 80°. Formation energies have the Fermi level at the method's own valence edge, and exchange atoms with N₂ molecules and O₂ molecules. They leave out what the glass itself gained, where undoing the defect shows a gain. An atom's spin or share is that in its Voronoi cell.", "charges_tried": ["+1", "0", "−1"], "site": "2 of 6", "place_angstrom": [0.82, 0.82, 5.74], "bonds_of_the_O_that_was_there_in_r2scan": "La at 2.31, La at 2.40, La at 2.40, La at 2.46 Å", "the_host_cells_atoms_by_number_of_bonds_in_r2scan": {"La": {"5": 3, "6": 22, "7": 17}, "O": {"3": 2, "4": 45, "5": 16}}, "structure_before_relaxing_made_from_the_r2scan_host": {"lattice_angstrom": [[12.335, 0.01, 0.877], [-0.002, 11.913, -0.196], [0.878, -0.191, 12.396]], "positions_angstrom": {"La1": [11.72, 5.11, 2.46], "La2": [-0.55, 11.29, 6.89], "La3": [0.9, 1.71, 1.1], "La4": [11.91, 8.24, 10.0], "La5": [2.47, 1.95, 6.88], "La6": [9.35, 4.81, 5.57], "La7": [5.28, 7.83, 4.28], "La8": [2.35, 6.82, 10.93], "La9": [1.89, 8.21, 2.51], "La10": [5.73, 7.85, 12.79], "La11": [8.53, 6.84, 8.87], "La12": [2.26, 8.27, 6.53], "La13": [7.99, 1.18, 5.45], "La14": [11.58, 1.24, 11.37], "La15": [8.39, 9.95, 6.96], "La16": [6.01, 4.24, 5.28], "La17": [12.45, 4.73, 8.74], "La18": [10.78, 10.87, 4.15], "La19": [6.68, 4.96, 1.93], "La20": [8.9, 7.6, 3.57], "La21": [12.09, 2.6, 5.4], "La22": [7.6, 1.67, 12.26], "La23": [9.28, 2.29, 2.24], "La24": [8.81, 10.61, 10.52], "La25": [4.78, 1.64, 3.23], "La26": [5.71, 0.94, 9.25], "La27": [4.99, 11.0, 5.89], "La28": [4.18, 5.23, 8.03], "La29": [11.47, 10.15, 0.89], "La30": [1.86, 11.37, 3.78], "La31": [7.36, 10.86, 2.18], "La32": [6.46, 4.61, 10.71], "La33": [4.02, 11.33, 0.02], "La34": [5.31, 8.68, 8.92], "La35": [8.42, 8.11, 0.33], "La36": [2.36, 10.85, 9.66], "La37": [3.16, 4.82, 1.18], "La38": [2.68, 2.66, 10.33], "La39": [10.42, 4.86, 11.69], "La40": [9.26, 2.66, 8.71], "La41": [11.43, 7.8, 6.16], "La42": [2.6, 4.99, 4.57], "O43": [13.7, 0.99, 9.83], "O44": [10.68, 9.62, 11.58], "O45": [9.04, 0.3, 3.48], "O46": [5.75, 0.48, 1.49], "O47": [4.12, 3.51, 6.28], "O48": [9.9, 0.02, 6.37], "O49": [3.83, 12.54, 10.68], "O50": [4.22, 10.81, 8.15], "O51": [10.41, 9.34, 8.23], "O52": [6.82, 8.51, 2.63], "O53": [7.16, 2.91, 3.63], "O54": [9.44, 6.22, 1.58], "O55": [1.07, 9.84, 7.94], "O56": [4.53, 5.93, 11.65], "O57": [6.68, -0.18, 10.95], "O58": [13.6, 3.72, 6.82], "O59": [6.92, 11.98, 7.09], "O60": [12.28, 0.83, 3.84], "O61": [8.77, 4.7, 9.81], "O62": [4.46, 9.42, 14.0], "O63": [2.85, 0.79, 2.04], "O64": [1.49, 7.08, 4.57], "O65": [8.97, 3.46, 13.06], "O66": [13.6, 8.9, 11.7], "O67": [9.36, 6.72, 6.78], "O68": [2.44, 3.52, 12.39], "O69": [7.61, 9.08, 9.07], "O70": [3.99, 6.8, 2.36], "O71": [4.2, 6.32, 5.82], "O72": [7.81, 3.28, 6.62], "O73": [9.55, 9.46, 2.18], "O74": [2.21, 4.11, 8.59], "O75": [9.97, 7.04, 10.69], "O76": [10.15, 0.45, 9.63], "O77": [0.04, 12.14, -0.8], "O78": [4.74, 3.26, 9.47], "O79": [6.17, 6.3, 8.95], "O80": [8.75, 0.69, 0.34], "O81": [6.63, 6.41, 0.06], "O82": [4.5, 4.07, 3.35], "O83": [7.11, 6.02, 4.21], "O84": [11.06, 3.02, 0.91], "O85": [7.36, 2.37, 10.06], "O86": [0.24, 6.95, 7.19], "O87": [5.2, 3.7, 0.49], "O88": [6.73, 9.67, 0.01], "O89": [1.15, 6.62, 0.94], "O90": [3.41, 9.48, 4.81], "O91": [10.41, 3.51, 3.92], "O92": [3.61, 9.33, -1.38], "O93": [6.29, -0.03, 4.3], "O94": [11.18, 3.22, 10.17], "O95": [3.25, 7.37, 8.6], "O96": [12.62, 5.98, 11.01], "O97": [12.51, -1.95, 6.03], "O98": [9.59, 9.13, 5.15], "O99": [1.11, 3.88, 2.87], "O100": [6.24, 9.04, 6.2], "O101": [10.73, 3.74, 7.1], "O102": [12.7, 9.93, 2.89], "O103": [10.87, 6.38, 4.28], "O104": [3.54, 0.73, 5.07], "N105": [0.82, 0.82, 5.74]}}, "gap_in_hse06_ev": 4.82, "gap_in_r2scan_ev": 3.8, "levels": [{"charges": "+1/0", "above_valence_edge_in_hse06_ev": 2.62, "below_conduction_edge_in_hse06_ev": 2.2, "above_valence_edge_in_r2scan_ev": 1.79}, {"charges": "0/−1", "above_valence_edge_in_hse06_ev": 1.89, "below_conduction_edge_in_hse06_ev": 2.93, "above_valence_edge_in_r2scan_ev": 1.14}, {"charges": "+1/−1", "above_valence_edge_in_hse06_ev": 2.26, "below_conduction_edge_in_hse06_ev": 2.57, "above_valence_edge_in_r2scan_ev": 1.46}], "vertical_levels": [{"from_charge": "0", "to_charge": "+1", "above_valence_edge_in_hse06_ev": 0.28, "below_conduction_edge_in_hse06_ev": 4.55}, {"from_charge": "0", "to_charge": "−1", "above_valence_edge_in_hse06_ev": 3.04, "below_conduction_edge_in_hse06_ev": 1.78}, {"from_charge": "−1", "to_charge": "0", "above_valence_edge_in_hse06_ev": 0.72, "below_conduction_edge_in_hse06_ev": 4.1}], "u_by_charge_in_hse06_ev": {"0": -0.73}, "states_in_hse06": [{"charge": "+1", "unpaired_electrons": 0, "carriers": "on or beside the defect", "lowest_of_the_charges_tried_at_fermi_levels": "below 2.26 eV", "formation_energy_in_hse06_ev": 3.02, "formation_energy_in_r2scan_ev": 3.77, "correction_included_in_hse06_ev": 0.04, "bonds_of_the_added_N": "O at 1.50, La at 2.42, La at 2.55, La at 2.63, La at 2.63, La at 3.06 Å", "new_bonds_between_anions": ["O97–N105 at 1.50 Å"], "other_minima": [{"uncorrected_energy_over_this_in_hse06_ev": 0.58, "unpaired_electrons": 0}, {"uncorrected_energy_over_this_in_hse06_ev": 1.12, "unpaired_electrons": 2}], "unpaired_electrons_tried_in_either_method": [0, 2], "starts": {"HSE06": 3, "r²SCAN": 17}, "largest_force_ev_per_angstrom": 0.021, "relaxed_positions_of_atoms_that_moved_over_0.15_angstrom": {"La1": [11.54, 5.16, 2.51], "La2": [-0.62, 11.42, 7.06], "La5": [2.51, 1.86, 6.66], "La9": [1.75, 8.11, 2.35], "La10": [5.73, 7.85, 12.94], "La12": [2.38, 8.29, 6.71], "La13": [7.84, 1.17, 5.48], "La16": [5.86, 4.13, 5.25], "La18": [10.86, 11.13, 4.27], "La19": [7.01, 4.99, 1.94], "La20": [8.87, 7.75, 3.67], "La21": [12.01, 2.53, 5.26], "La23": [9.44, 2.15, 2.34], "La26": [5.83, 1.21, 9.17], "La28": [4.25, 5.03, 8.07], "La30": [2.27, 11.09, 3.4], "La32": [6.53, 4.68, 10.83], "La33": [4.08, 11.36, -0.14], "La34": [5.29, 8.51, 9.1], "La36": [2.3, 10.78, 9.52], "La38": [2.66, 2.52, 10.21], "La42": [2.38, 5.14, 4.41], "O43": [13.65, 0.81, 9.5], "O45": [8.87, 0.22, 3.6], "O47": [4.56, 2.89, 6.77], "O48": [9.72, 0.06, 6.48], "O49": [3.91, 12.43, 10.26], "O50": [3.91, 9.99, 7.87], "O52": [6.72, 8.38, 2.55], "O53": [7.01, 2.87, 3.6], "O54": [9.28, 6.23, 1.65], "O56": [4.56, 6.03, 11.78], "O58": [13.68, 3.6, 6.64], "O60": [11.5, 1.18, 3.24], "O63": [2.84, 0.78, 1.87], "O64": [1.37, 7.31, 4.5], "O65": [9.14, 3.43, 13.04], "O67": [9.52, 6.72, 6.9], "O68": [2.61, 3.4, 12.25], "O70": [3.78, 6.75, 2.44], "O71": [4.2, 5.99, 5.79], "O74": [2.25, 3.87, 8.42], "O77": [0.1, 12.19, -0.97], "O78": [4.74, 3.39, 9.75], "O82": [4.19, 3.92, 3.54], "O83": [7.2, 5.91, 4.31], "O87": [5.33, 3.72, 0.63], "O89": [0.98, 6.57, 0.88], "O90": [3.55, 9.33, 4.82], "O91": [10.31, 3.63, 3.98], "O95": [3.27, 7.13, 8.66], "O97": [12.76, -1.17, 6.07], "O98": [9.8, 9.21, 5.19], "O99": [0.97, 3.9, 2.77], "O100": [6.53, 9.08, 5.72], "O104": [3.5, 0.59, 4.96], "N105": [0.4, 0.31, 5.06]}}, {"charge": "0", "unpaired_electrons": 1, "carriers": "on or beside the defect", "formation_energy_in_hse06_ev": 5.64, "formation_energy_in_r2scan_ev": 5.56, "bonds_of_the_added_N": "La at 2.27, La at 2.45, La at 2.49, La at 2.52 Å", "atoms_with_most_spin": [{"atom": "N105", "spin": 0.81}], "unpaired_electrons_tried_in_either_method": [1], "starts": {"HSE06": 2, "r²SCAN": 21}, "largest_force_ev_per_angstrom": 0.037, "relaxed_positions_of_atoms_that_moved_over_0.15_angstrom": {"La12": [2.25, 8.42, 6.64], "La16": [5.94, 4.09, 5.26], "La21": [12.13, 2.78, 5.38], "La26": [5.84, 1.16, 9.16], "La28": [4.25, 5.06, 8.06], "La33": [4.07, 11.31, -0.13], "La34": [5.27, 8.54, 8.88], "La42": [2.55, 5.16, 4.41], "O47": [4.56, 2.97, 6.75], "O48": [9.76, -0.07, 6.41], "O49": [3.96, 12.42, 10.36], "O50": [3.82, 10.17, 7.82], "O51": [10.28, 9.4, 8.37], "O55": [0.91, 9.83, 7.97], "O58": [13.78, 3.82, 6.77], "O59": [6.81, 11.89, 7.07], "O68": [2.54, 3.36, 12.38], "O71": [4.38, 5.94, 5.76], "O74": [2.27, 3.94, 8.56], "O78": [4.8, 3.35, 9.71], "O82": [4.39, 3.94, 3.42], "O95": [3.23, 7.18, 8.55]}}, {"charge": "−1", "unpaired_electrons": 0, "lowest_of_the_charges_tried_at_fermi_levels": "above 2.26 eV", "formation_energy_in_hse06_ev": 7.53, "formation_energy_in_r2scan_ev": 6.7, "correction_included_in_hse06_ev": 0.06, "bonds_of_the_added_N": "La at 2.32, La at 2.34, La at 2.36, La at 2.43 Å", "unpaired_electrons_tried_in_either_method": [0], "starts": {"HSE06": 2, "r²SCAN": 10}, "largest_force_ev_per_angstrom": 0.019, "relaxed_positions_of_atoms_that_moved_over_0.15_angstrom": {"La5": [2.38, 1.93, 6.77], "La23": [9.49, 2.17, 2.3], "O60": [11.67, 1.13, 3.44], "O68": [2.58, 3.42, 12.36], "O91": [10.3, 3.67, 3.91], "N105": [0.76, 0.82, 5.52]}}]}